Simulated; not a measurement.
{"formula": "C2H12F4N2O2V", "space_group": "P2_1", "property": "orbital make-up of the electronic states", "method": {"name": "r²SCAN+U+rVV10 (U = 1 eV on V), with Löwdin's projections of the states", "program": "our DFT code", "known_error": "In our tests on eleven compounds of Cr to Ni, VASP's U, which acts on other orbitals than our DFT code's, gave the d states 1 to 9 points more of the valence edge, in one made the lowest empty state another band's, and moved the d states' centre up by up to 0.4 eV and the anion's p down by up to 0.6 in the five where those were compared, while another choice of orbitals often changes a share by 10 to 60% of itself."}, "notes": ["Our DFT code projects the states on free atoms' orbitals, made orthogonal by Löwdin's method, and our own script averages over energy, so counts and shares are approximate.", "A shell's centre is the mean energy of the middle 80% of its filled states, over all its element's atoms, and its marks are the means around their 10% and 90% points. Its count includes its share of the bonds, so a formally empty shell has one too.", "Energies are from the valence-band top, and states are counted down to −12 eV. A shell may have gaps between its marks, so its centre is a mean and needn't be a level. Weight in a distant band can pull a mark far out, and the centre too.", "The U lowers the filled states of the shell that it acts on and raises the empty ones, so these figures depend on its size.", "The shares of the highest filled and the lowest empty state are means over any states that are degenerate with them. Those within 0.3 eV can differ, since a flatter band nearby can outweigh that state.", "The rest of the states lies in shells that aren't named, such as most elements' outer s, or in no orbital, as between the atoms. Most metals' empty p shells aren't projected on, so their neighbours' counts and shares take in part of that weight.", "The remaining notes are on the crystal's structure and ground state.", "r²SCAN+U+rVV10 can choose the wrong magnetic order, or give one to a crystal that really has none.", "A U can give moments to a compound with one d electron that really has none, as it does the metal SrVO₃, and VO₂, whose ions really pair."], "caution": "Some of these results are doubtful; see the notes after them.", "values": {"filled_shells": {"N 2p": {"electrons_per_atom": 3.9, "centre_eV": -8.37, "lower_mark_eV": -10.2, "upper_mark_eV": -5.1}, "H 1s": {"electrons_per_atom": 0.5, "centre_eV": -7.45, "lower_mark_eV": -10.5, "upper_mark_eV": -4.0}, "V 3d": {"electrons_per_atom": 2.9, "centre_eV": -3.41, "lower_mark_eV": -5.7, "upper_mark_eV": 0.0}, "C 2p": {"electrons_per_atom": 2.9, "centre_eV": -6.2, "lower_mark_eV": -9.8, "upper_mark_eV": -3.6}, "O 2p": {"electrons_per_atom": 4.9, "centre_eV": -3.95, "lower_mark_eV": -8.0, "upper_mark_eV": -2.5}, "F 2p": {"electrons_per_atom": 5.6, "centre_eV": -4.37, "lower_mark_eV": -5.7, "upper_mark_eV": -3.2}}, "shares_within_0.3_eV_of_the_valence_band_top_percent": {"V 3d": 79, "F 2p": 19, "H 1s": 1, "the rest": 1}, "shares_within_0.3_eV_of_the_conduction_band_bottom_percent": {"V 3d": 71, "O 2p": 20, "F 2p": 5, "H 1s": 1, "the rest": 3}, "shares_of_the_highest_filled_state_percent": {"V 3d": 78, "F 2p": 20, "N 2p": 1, "the rest": 1}, "shares_of_the_lowest_empty_state_percent": {"V 3d": 72, "O 2p": 18, "F 2p": 5, "H 1s": 3, "the rest": 3}, "other_spins_edge_below_the_valence_band_top_eV": 2.43, "other_spins_edge_above_the_conduction_band_bottom_eV": 0.75, "top_and_bottom_have_opposite_spins": false}, "structure": {"cell": {"a": 6.545, "b": 5.727, "c": 9.693, "beta": 95.34}, "sites": [["N", "2a", 0.2003, 0, 0.1565], ["N", "2a", 0.2488, 0.5118, 0.4193], ["H", "2a", 0.0788, 0.0809, 0.1963], ["H", "2a", 0.0956, 0.657, 0.1636], ["H", "2a", 0.099, 0.8337, 0.4019], ["H", "2a", 0.1176, 0.4147, 0.3917], ["H", "2a", 0.1667, 0.9907, 0.0498], ["H", "2a", 0.2693, 0.5205, 0.5254], ["H", "2a", 0.3297, 0.0985, 0.18], ["H", "2a", 0.2788, 0.3364, 0.7962], ["H", "2a", 0.3652, 0.6866, 0.1721], ["H", "2a", 0.3698, 0.8486, 0.4117], ["H", "2a", 0.371, 0.4191, 0.3865], ["H", "2a", 0.3504, 0.4386, 0.9435], ["V", "2a", 0.2826, 0.8375, 0.7663], ["C", "2a", 0.2259, 0.7577, 0.2092], ["C", "2a", 0.2358, 0.7552, 0.3658], ["O", "2a", 0.2661, 0.4718, 0.857], ["O", "2a", 0.2886, 0.0927, 0.6932], ["F", "2a", 0.0614, 0.6968, 0.6485], ["F", "2a", 0.0876, 0.8862, 0.8965], ["F", "2a", 0.5023, 0.359, 0.088], ["F", "2a", 0.4763, 0.6825, 0.6578]], "relaxed_in": "r²SCAN+U+rVV10 (U = 1 eV on V)", "starting_structure": "a measured one from the Crystallography Open Database"}, "ground_state": {"method": "r²SCAN+U+rVV10", "program": "our DFT code", "energy_above_hull_meV_per_atom": 62, "magnetic_order": "ferromagnetic", "kind_of_order_is_decided_in_this_method": false}, "notes_on_the_results": {"notes": ["What a shell has below the lowest energy that is counted, as in the 2s bands of N, O and F, is left out, so its count can be short. That limit may run through a band here, so the marks and centres of N 2p and H 1s may depend on it.", "The remaining notes are on the crystal's structure and ground state.", "The magnetic order is undecided, since the lowest states are too close to rank with confidence.", "The electrons with a U may settle in several states, and this is the lowest that a search found in this cell."]}, "run_times": {"this_property": ["Our DFT code, r²SCAN+U+rVV10 single point with density of states (46 atoms, 60 k-points, 540-point k-mesh for the density of states, spin-polarised): 4.5 min on 16 vCPUs (Intel Xeon)."]}}